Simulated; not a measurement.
{"property": "formation energy and charge levels of a defect in a 2D semiconductor or insulator", "host": "monolayer MoTe₂ (2H)", "formula": "MoTe2", "defect": "an adatom of H", "symbol": "H_ad", "series": ["Adatoms on monolayer MoTe₂, with what is put in changing", "Monolayers with H as an adatom, with the host changing"], "method": "Plane-wave PAW DFT in our DFT code, on a free-standing monolayer that repeats only in its plane, with no symmetry and no vibrations. r²SCAN+rVV10 made 101 rough relaxations in a cell of 36 sites at one k-point, from different sites, remade bonds, random moves and net spins, and from the lowest neutral shapes among 120 relaxations in the learned potential PET-MAD and in another. r²SCAN+rVV10 relaxed the lowest few at each charge in the main cell of 108 sites at Γ, and HSE06, which has no dispersion here, relaxed the lowest few of those, and each charge's shape at the next. r²SCAN+rVV10 also tried HSE06's lowest. rev-vdW-DF2 relaxed only r²SCAN+rVV10's lowest, or failing that HSE06's. Each of these three functionals has its own lattice, which is held. Forces were brought under 0.025 eV/Å. The charges from −2 to +2 were tried. The screened hybrid is a single point on HSE06's structure. It is r²SCAN with a share of exact exchange that follows the sheet's calculated screening, from 5% at short range to 100% at long range. Spin–orbit coupling is only in the values that name it, which are single points with any moment along the normal. Each listed charge's lowest state in the main cell was tested by our DFT code's search for lower electronic states. A charged cell is corrected to a lone defect by our own form of the dielectric-slab correction (after Komsa and others, Phys. Rev. X 4, 031044), with r²SCAN+rVV10's static polarisabilities and the far atoms' potentials.", "lab_check_and_known_error": "This kind missed its lab check for levels, sites and ionisation energies, and passed it for the type of doping. The levels were measured by tunnelling in Mo and W dichalcogenides on substrates, while these sheets are free, and are themselves uncertain by 0.1 to 0.35 eV. With spin–orbit shifts added, HSE06's one-electron levels missed 21 measured depths by 0.30 eV on average (14% of the gap, against a mark of 10%), mostly by being shallower, and ordered 87% of clearly different pairs rightly. Its charge transition levels missed 12 by 0.29 eV (15%), the screened hybrid's by 0.27 (14%), and both ordered only 55% rightly. HSE06 had the measured type of doping in 24 of 26 cases, and the site, shape or spin in 10 of 14, some of them measured on thicker crystals, and two hosts' ionisation energies missed by 3% on average. Before doubtful measurements were set aside those were 25 of 29, 10 of 15 and, for three hosts, 6%. No formation energy was checked against a measurement. In r²SCAN+rVV10, and mostly in Mo and W dichalcogenides, a cell about twice as large moved formation energies and levels by 0.02 eV on average (under 1% of the mean energy or gap), though a shallow carrier's can move by 0.2. In that functional VASP repeated 49 formation energies to 0.02 eV on average (0.7% of their mean size), and 99 levels to under 0.01 eV (0.3% of the gap). In 59 cases from across this kind, a search with three times the starts found an HSE06 state that was over 0.1 eV lower (4% of a typical gap) at 10 of 195 charges, by up to 0.85 eV, though at none in a Mo or W dichalcogenide.", "definitions": "A defect counts as named while its guests stay near their sites and no other atom leaves its own by most of a bond. Other defects of the same atoms, such as swaps, weren't searched in full. Charge transition levels are thermodynamic, between the lowest shapes and spins found at each charge, and include the weakly screened energy of charging a sheet in vacuum. Of the band gaps, only the screened hybrid's and G₀W₀'s have that energy too, so a level just beyond another method's edge (a negative depth) can be inside a free sheet's gap. The screened hybrid's depths can be a few tenths of an eV too large, as its gap is mostly wider than G₀W₀'s and lacks spin–orbit coupling. A substrate or a dielectric would narrow the gap, and make donors and acceptors shallower. A carrier spreads over the cell if its mean weight on the outer half of the atoms is over 60% of that on all. A charge that is only such a carrier isn't counted, and a method that doesn't hold a charge has no value for its levels. A defect that is positive at mid-gap acts as a donor, and one that is negative as an acceptor, while a neutral one may still be a deep trap. There two charges are given where a level lies within 0.1 eV, and a neutral defect's spread carrier counts as given up. The screening length is 2π times the in-plane polarisability. One-electron levels are Kohn–Sham eigenvalues above that method's valence band, aligned by the far atoms with no charge correction. They're among the ten bands on either side of the last filled one, less those that spread over the cell. Without spin or spin–orbit coupling each holds two electrons. HSE06's solid reservoirs have r²SCAN+rVV10's cells, which are scaled to its own minimum unless they hold layers, chains or molecules. In a limit that is rich in one of the host's elements, the monolayer sets the other's, and no further compound is considered. A method in which the monolayer is unstable against its elements has no such limits. Heights count from the bent sheet, and nearest atoms are in Å from the defect's middle, with z along the normal. Moments are Hirshfeld's. A small v is a vacancy.", "notes": ["In HSE06 and r²SCAN+rVV10 neutral H_ad is metastable, since the same atoms are lower as another defect, which is described at the end. No barrier between them was calculated, and no other neutral value is of that form.", "H_ad(0) is counted, in r²SCAN+rVV10 and the runs that start from it, with another shape. There: One H lies 0.02 Å beyond the sheet's outer plane of atoms, in line with a site of Mo along the normal, with 1 Mo at 1.69 Å.", "H_ad(-1) is counted, in r²SCAN+rVV10 and the runs that start from it, with another shape. There: One H lies 1.15 Å beyond the sheet's outer plane of atoms, leaning from its nearest atom, with 1 Te at 1.92 Å.", "H_ad(-1) has another spin within 0.05 eV in HSE06, so its spin is undecided.", "H_ad(-1) has opposed moments in HSE06, which favours them, so it may be a broken-symmetry stand-in for the true spin state. Its largest moment is 0.8 μB there, and 0.0 in r²SCAN+rVV10.", "At the charge +2, r²SCAN+rVV10 didn't hold a further hole at the defect.", "In r²SCAN+rVV10 the level to the charge -2 lies well inside the conduction band, and isn't listed."], "host_values": {"lattice_constants_Å": {"HSE06": [3.512], "r²SCAN+rVV10": [3.54], "rev-vdW-DF2": [3.538]}, "bonds_in_HSE06_Å": {"Mo–Te": [2.7]}, "band_gap_eV": {"HSE06": 1.57, "screened hybrid": 1.9, "r²SCAN+rVV10": 1.17, "rev-vdW-DF2": 1.11, "r²SCAN+rVV10 with spin–orbit coupling": 1.04, "G₀W₀ from r²SCAN, on HSE06's structure": 1.67}, "valence_band_from_the_vacuum_eV": {"HSE06": -5.22, "screened hybrid": -5.4, "r²SCAN+rVV10": -5.08, "rev-vdW-DF2": -5.08, "r²SCAN+rVV10 with spin–orbit coupling": -4.95}, "static_screening_length_in_r²SCAN+rVV10_Å": 67.6, "carriers_trapped_by_the_perfect_sheet": {"about": "In the same cells and methods, the sheet with no defect was searched for a pair of holes or of electrons that traps itself, from joined atoms and broken bonds, and in HSE06 for a single carrier, from a few distortions. A positive depth means that they are lower trapped than in the band, and a negative one that the state is metastable. No barrier to trapping was calculated, and none of this was checked against a measurement.", "states": [{"carriers": "an electron", "structure_in_HSE06": "No bond is made or broken. The largest moment is 0.78 μB, on Mo.", "transition": "(0/-1)", "below_the_conduction_band_eV": {"HSE06": -0.06, "screened hybrid": 0.02}}, {"carriers": "two electrons", "structure_in_HSE06": "No bond is made or broken. The largest moment is 0.80 μB, on Mo.", "transition": "(0/-2)", "below_the_conduction_band_eV": {"HSE06": -0.33, "screened hybrid": -0.24}}]}, "formation_energy_eV_per_formula_unit": {"HSE06": -1.0, "r²SCAN+rVV10": -0.66, "rev-vdW-DF2": -0.53}}, "formation_energy_when_neutral_eV": {"caution": "Some of these results are doubtful; see the notes after them.", "from H₂ gas": {"HSE06": 1.62, "r²SCAN+rVV10": 1.59, "rev-vdW-DF2": 1.59}, "notes_on_the_results": {"caution": ["At the charge 0, r²SCAN+rVV10 has another shape or spin than HSE06, and rev-vdW-DF2 starts from that. At the charge 0 the same atoms were 1.0 eV lower as another defect, in HSE06, which isn't counted."]}}, "energy_released_as_the_free_neutral_atom_joins_the_sheet_eV": {"HSE06": 0.64, "r²SCAN+rVV10": 0.75, "rev-vdW-DF2": 0.84}, "charge_with_the_Fermi_level_at_mid_gap": {"HSE06": "+1", "screened hybrid": "+1", "r²SCAN+rVV10": "+1", "rev-vdW-DF2": "+1"}, "charges_stable_within_the_gap": {"HSE06": [1, 0, -1], "screened hybrid": [1, 0, -1]}, "charge_transition_levels": [{"transition": "(+1/0)", "caution": "Some of these results are doubtful; see the notes after them.", "from_the_vacuum_eV": {"HSE06": -4.31, "screened hybrid": -4.26, "r²SCAN+rVV10": -4.35, "rev-vdW-DF2": -4.39, "r²SCAN+rVV10 with spin–orbit coupling": -4.33}, "above_the_valence_band_eV": {"HSE06": 0.91, "screened hybrid": 1.14, "r²SCAN+rVV10": 0.73, "rev-vdW-DF2": 0.69, "r²SCAN+rVV10 with spin–orbit coupling": 0.62}, "below_the_conduction_band_eV": {"HSE06": 0.66, "screened hybrid": 0.77, "r²SCAN+rVV10": 0.44, "rev-vdW-DF2": 0.42, "r²SCAN+rVV10 with spin–orbit coupling": 0.42}, "notes_on_the_results": {"caution": ["At the charge 0, r²SCAN+rVV10 has another shape or spin than HSE06, and rev-vdW-DF2 starts from that. At the charge +1 the same atoms were 0.9 eV lower as another defect, in r²SCAN+rVV10's rough search, which isn't counted. At the charge 0 the same atoms were 1.0 eV lower as another defect, in HSE06, which isn't counted."]}}, {"transition": "(0/-1)", "caution": "Some of these results are doubtful; see the notes after them.", "from_the_vacuum_eV": {"HSE06": -3.87, "screened hybrid": -3.8, "r²SCAN+rVV10": -3.9, "rev-vdW-DF2": -4.06, "r²SCAN+rVV10 with spin–orbit coupling": -3.88}, "above_the_valence_band_eV": {"HSE06": 1.35, "screened hybrid": 1.6, "r²SCAN+rVV10": 1.17, "rev-vdW-DF2": 1.02, "r²SCAN+rVV10 with spin–orbit coupling": 1.06}, "below_the_conduction_band_eV": {"HSE06": 0.22, "screened hybrid": 0.3, "r²SCAN+rVV10": 0.0, "rev-vdW-DF2": 0.09, "r²SCAN+rVV10 with spin–orbit coupling": -0.03}, "notes_on_the_results": {"caution": ["At the charge 0, r²SCAN+rVV10 has another shape or spin than HSE06, and rev-vdW-DF2 starts from that. At the charge -1, r²SCAN+rVV10 has another shape or spin than HSE06, and rev-vdW-DF2 starts from that. At the charge 0 the same atoms were 1.0 eV lower as another defect, in HSE06, which isn't counted. At the charge -1 the same atoms were 0.6 eV lower as another defect, in r²SCAN+rVV10's rough search, which isn't counted."]}}], "agreement_of_the_methods": "HSE06, r²SCAN+rVV10 and rev-vdW-DF2 agree on the sign of the formation energy from the elements, and span 0.03 eV, or 2% of the largest. HSE06, screened hybrid, r²SCAN+rVV10 and rev-vdW-DF2 agree on its charge at mid-gap. From the vacuum, the 4 functionals' (+1/0) levels span 0.13 eV, or 8% of HSE06's gap. From the vacuum, the 4 functionals' (0/-1) levels span 0.26 eV, or 17% of HSE06's gap.", "states": [{"charge": 1, "method": "HSE06", "net_spin_μB": 0, "structure": "One H lies 0.03 Å beyond the sheet's outer plane of atoms, in line with a site of Mo along the normal, with 1 Mo at 1.73 Å.", "Bader_charges_e": ["H -0.21"], "one_electron_levels_in_the_gap_eV": {"HSE06": ["1.41: empty, 77% on Mo, 20% on Te"], "r²SCAN+rVV10 with spin–orbit coupling": ["0.90 (×2): empty"]}, "charge_correction_eV": 0.65, "nearest_atoms": ["H 0.00 0.00 1.86", "Mo 0.00 0.00 0.13", "Te 0.01 2.17 1.84", "Te 1.88 -1.09 1.84", "Te -1.88 -1.10 1.84", "Mo -1.77 3.05 0.05", "Mo -3.53 0.00 0.05", "Mo 3.54 0.00 0.04", "Mo 1.77 3.06 0.04", "Mo 1.76 -3.07 0.04", "Mo -1.76 -3.07 0.04", "Te -3.54 2.04 1.83", "Te 3.54 2.04 1.83", "Te 0.00 -4.09 1.83", "Te 0.00 2.02 -1.70", "Te 1.75 -1.01 -1.70", "Te -1.75 -1.01 -1.70"], "next_states_found": [{"higher_by_eV": {"HSE06": 0.22}, "net_spin_μB": 0, "structure": "One H lies 1.43 Å beyond the sheet's outer plane of atoms, in line with a site of Te along the normal, with 1 Te at 1.68 Å."}]}, {"charge": 0, "method": "HSE06", "net_spin_μB": 1, "structure": "One H lies 0.03 Å beyond the sheet's outer plane of atoms, in line with a site of Mo along the normal, with 1 Mo at 1.72 Å and 1 Te at 2.03 Å.", "largest_moments_μB": ["Mo 0.72", "Mo 0.51", "Mo -0.23", "Mo -0.11", "Mo 0.10", "Mo -0.06"], "Bader_charges_e": ["H -0.22"], "one_electron_levels_in_the_gap_eV": {"HSE06": ["0.62: up, filled, 70% on Mo, 28% on Te", "0.11: down, filled, 73% on Mo, 26% on Te", "1.45: down, empty, 77% on Mo, 21% on Te"], "r²SCAN+rVV10 with spin–orbit coupling": ["0.81: filled", "1.00: empty"]}, "nearest_atoms": ["H 0.00 0.00 1.88", "Mo 0.05 -0.10 0.16", "Te 0.09 2.02 1.90", "Te -1.76 -1.37 1.83", "Te 1.89 -1.38 1.79", "Mo -1.67 2.84 0.06", "Mo 1.86 2.81 0.06", "Te -3.43 1.79 1.83", "Mo -3.44 -0.25 0.06", "Te 3.62 1.77 1.84", "Te 0.09 1.82 -1.73", "Mo 3.63 -0.26 0.05", "Te -1.63 -1.27 -1.66", "Te 1.78 -1.29 -1.63"], "next_states_found": [{"higher_by_eV": {"HSE06": 0.03}, "net_spin_μB": 1, "structure": "One H lies 1.24 Å beyond the sheet's outer plane of atoms, leaning from its nearest atom, with 1 Te at 1.74 Å."}, {"higher_by_eV": {"HSE06": 0.07}, "net_spin_μB": 1, "structure": "One H lies 0.02 Å beyond the sheet's outer plane of atoms, in line with a site of Mo along the normal, with 1 Mo at 1.68 Å."}]}, {"charge": -1, "method": "HSE06", "net_spin_μB": 0, "structure": "One H lies 0.04 Å beyond the sheet's outer plane of atoms, with 1 Mo at 1.68 Å.", "largest_moments_μB": ["Mo 0.80", "Mo -0.80", "Mo 0.24", "Mo -0.24", "Mo -0.07", "Mo 0.07", "Mo 0.07"], "Bader_charges_e": ["H -0.22"], "one_electron_levels_in_the_gap_eV": {"HSE06": ["0.10: up, filled, 71% on Mo, 28% on Te", "0.65: up, filled, 70% on Mo, 27% on Te", "0.10: down, filled, 71% on Mo, 28% on Te", "0.65: down, filled, 70% on Mo, 27% on Te"], "r²SCAN+rVV10 with spin–orbit coupling": ["0.58 (×2): filled"]}, "charge_correction_eV": 0.64, "nearest_atoms": ["H 0.00 0.00 1.91", "Mo -0.01 -0.10 0.23", "Te -0.01 2.03 1.91", "Te 1.79 -1.47 1.80", "Te -1.81 -1.47 1.81", "Mo 1.76 2.81 0.07", "Mo -1.78 2.81 0.06", "Te 3.50 1.73 1.85", "Te -3.52 1.73 1.85", "Mo 3.52 -0.30 0.08", "Mo -3.54 -0.30 0.08", "Te -0.01 1.78 -1.70", "Te 1.67 -1.34 -1.59", "Te -1.69 -1.34 -1.59"], "next_states_found": [{"higher_by_eV": {"HSE06": 0.01}, "net_spin_μB": 2, "structure": "One H lies 0.04 Å beyond the sheet's outer plane of atoms, with 1 Mo at 1.69 Å."}, {"higher_by_eV": {"HSE06": 0.04}, "net_spin_μB": 0, "structure": "One H lies 1.18 Å beyond the sheet's outer plane of atoms, leaning from its nearest atom, with 1 Te at 1.87 Å."}]}], "lowest_neutral_shapes_of_the_search": [{"method": "r²SCAN+rVV10, roughly, in the small cell", "above_the_lowest_eV": 0.0, "net_spin_μB": 1, "structure": "One H lies 1.24 Å beyond the sheet's outer plane of atoms, leaning from its nearest atom, with 1 Te at 1.78 Å."}, {"method": "r²SCAN+rVV10, roughly, in the small cell", "above_the_lowest_eV": 0.04, "net_spin_μB": 1, "structure": "One H lies 0.01 Å beyond the sheet's outer plane of atoms, in line with a site of Mo along the normal, with 1 Mo at 1.71 Å."}, {"method": "r²SCAN+rVV10, roughly, in the small cell", "above_the_lowest_eV": 0.19, "net_spin_μB": 1, "structure": "One H lies 1.39 Å beyond the sheet's outer plane of atoms, in line with a site of Te along the normal, with 1 Te at 1.69 Å. Of the host's atoms, these have drawn together: Te–Te from 3.59 to 3.15 Å."}], "the_same_neutral_atoms_as_another_defect": {"lower_by_eV": {"HSE06": 0.97, "r²SCAN+rVV10": 0.89}, "method": "HSE06", "net_spin_μB": 1, "structure": "One H lies in the sheet's middle plane, bridging two atoms, with 2 Mo at 1.87 Å."}, "run_times": ["r²SCAN+rVV10 single point in our DFT code (36 atoms): 14 s on 4 vCPUs (AMD EPYC).", "r²SCAN+rVV10 rough relaxations of the search, up to eight in turn, in our DFT code, 20 runs (37 atoms): 33 to 3,958 s each on 4 vCPUs (AMD EPYC, Intel Xeon).", "relaxations with a learned potential, and not DFT (37 atoms): 9 s on one shared H100.", "relaxations with the learned potential PET-MAD, and not DFT (37 atoms): 94 s on 16 vCPUs (AMD EPYC).", "r²SCAN+rVV10 single point in our DFT code, 5 runs (108 to 109 atoms): 46 to 126 s each on 16 vCPUs (AMD EPYC).", "r²SCAN+rVV10 relaxation in our DFT code, 16 runs (109 atoms): 68 to 987 s each on 16 vCPUs (AMD EPYC, Intel Xeon).", "HSE06 single point in our DFT code (108 atoms): 408 s on 16 vCPUs (AMD EPYC).", "HSE06 relaxation in our DFT code, 8 runs (109 atoms): 230 to 1,377 s each on 16 vCPUs (AMD EPYC).", "r²SCAN+rVV10 search for a lower electronic state in our DFT code, 5 runs (109 atoms): 364 to 863 s each on 16 vCPUs (AMD EPYC).", "HSE06 search for a lower electronic state in our DFT code, in which at least one calculation stopped for want of memory (109 atoms): 1,182 s on 16 vCPUs (AMD EPYC).", "HSE06 search for a lower electronic state in our DFT code (109 atoms): 1,792 s on 60 vCPUs (Intel Xeon).", "HSE06 relaxation in our DFT code, 5 runs (109 atoms): 20 to 41 s each on one H200.", "HSE06 search for a lower electronic state in our DFT code, 3 runs (109 atoms): 74 to 92 s each on one H200.", "screened hybrid single point in our DFT code (108 atoms): 43 s on one H200.", "screened hybrid single point with a search for a lower electronic state in our DFT code, 3 runs (109 atoms): 63 to 192 s each on one H200.", "rev-vdW-DF2 single point in our DFT code (108 atoms): 52 s on 16 vCPUs (AMD EPYC).", "rev-vdW-DF2 relaxation with a search for a lower electronic state in our DFT code, 3 runs (109 atoms): 84 to 266 s each on 16 vCPUs (AMD EPYC).", "r²SCAN+rVV10 spin–orbit single point in our DFT code (108 atoms): 17 s on one H100.", "r²SCAN+rVV10 spin–orbit single point with a search for a lower electronic state in our DFT code (109 atoms): 29 s on one H100.", "HSE06 search for a lower electronic state in our DFT code, 2 runs (109 atoms): 72 to 130 s each on one H100.", "r²SCAN+rVV10 spin–orbit single point with a search for a lower electronic state in our DFT code, 2 runs (109 atoms): 26 to 149 s each on one H200.", "r²SCAN+rVV10 search for a lower electronic state in our DFT code, in which at least one calculation stopped for want of memory (109 atoms): 189 s on 16 vCPUs (AMD EPYC).", "r²SCAN+rVV10 search for a lower electronic state in our DFT code (109 atoms): 30 s on one H200."]}